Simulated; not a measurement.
{"formula": "Ca2Mn(PO4)2·2H2O", "space_group": "P-1", "property": "Bader charges", "method": {"name": "r²SCAN+U (U = 1.7 eV on Mn), with Bader's analysis of the density", "program": "our DFT code", "known_error": "In our tests on over 100 crystals, our DFT code's and VASP's mean charges of an element differed by 0.01 e in the median, and by about 0.3 e at most, in perchlorates, where our DFT code's match a calculation with all the electrons."}, "notes": ["Sites are numbered by element in the order of the structure's list, and are given only where an element's atoms differ by 0.05 e or more.", "A Bader charge is not an oxidation state: in a salt it's usually smaller, and in an alloy it also counts how the atoms share the space.", "Our own script averages the atoms' charges, and gives any maximum of the density on a bond between two like atoms of a non-metal or metalloid to those atoms.", "The remaining notes are on the crystal's structure and ground state.", "In our tests on oxides of divalent Mn or Ni, the gap in r²SCAN with a U was mostly too narrow, by up to 1.8 eV.", "r²SCAN+U can choose the wrong magnetic order, or give one to a crystal that really has none."], "structure": {"cell": {"a": 5.506, "b": 5.793, "c": 6.558, "alpha": 90.2, "beta": 102.48, "gamma": 108.78}, "sites": [["Ca", "2i", 0.3354, 0.602, 0.2327], ["Mn", "1a", 0, 0, 0], ["H", "2i", 0.0801, 0.282, 0.6569], ["H", "2i", 0.1901, 0.929, 0.4361], ["P", "2i", 0.3514, 0.7529, 0.7672], ["O", "2i", 0.0684, 0.8426, 0.302], ["O", "2i", 0.1207, 0.6922, 0.8814], ["O", "2i", 0.3033, 0.5434, 0.5997], ["O", "2i", 0.3851, 0.9967, 0.6721], ["O", "2i", 0.3974, 0.2472, 0.0686]], "relaxed_in": "r²SCAN+U (U = 1.7 eV on Mn)", "starting_structure": "a calculated one from the Materials Project"}, "values": {"mean_charges_e": {"Ca": 1.66, "Mn": 1.61, "H": 0.64, "P": 3.86, "O": -1.52}, "charges_of_unlike_sites_e": {"O1": -1.32, "O2": -1.58, "O3": -1.57, "O4": -1.56, "O5": -1.58}, "mean_basin_volumes_Å3": {"Ca": 11.7, "Mn": 10.1, "H": 1.5, "P": 2.8, "O": 14.8}}, "ground_state": {"method": "r²SCAN+U", "program": "our DFT code", "energy_above_hull_meV_per_atom": 0, "magnetic_order": "antiferromagnetic"}, "run_times": {"this_property": ["Our DFT code, r²SCAN+U single point with Bader charges (38 atoms, 120 k-points, spin-polarised): 82 s on 16 vCPUs (AMD EPYC)."]}}